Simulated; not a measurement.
{"material": "amorphous HfO₂", "defect": "C in place of O", "method": "These results are calculated by density functional theory, in the hybrid HSE06 unless a key names another functional. The film is modelled by 6 periodic cells, with no surface, which were chosen from 12 for a low energy and a wide gap. First the learned potential PET-MAD-S 1.6 quenched them from the melt at about 70 K/ps, with springs to keep hot anions from pairing. r²SCAN then aged each by keeping whichever of over 100 local disturbances lowered it, and r²SCAN+rVV10 relaxed it to zero stress. Plain r²SCAN then relaxed its atoms once more. Each site is a random O atom of a cell. The film only relaxes about the defect, and isn't melted or annealed with it, so an impurity that was there during growth may be bonded otherwise. Our plane-wave PAW DFT code relaxed each charge at fixed volume and spin, first in r²SCAN (500 eV) from distorted starts and from the neighbouring charges' structures, and then in HSE06 (450 eV) from the best of those, at Γ. Spin–orbit coupling and zero-point motion are left out. Charged cells have Kumagai and Oba's correction, and vertical levels that of Gake et al., both in our own code, with the film's dielectric constants from perturbation theory in r²SCAN, at Γ in one to three of its cells.", "known_error": "In our tests, mostly on vacancies, H and main-group guests in oxides and nitrides, a site's thermodynamic level in HSE06 moved by 0.05 eV in VASP at the same structures (root mean square), by 0.2 in a cell four times as large, and by 0.2 with 60% more starts, which moved a mean of six sites by 0.1. Most hardly moved, and a few by 1 eV or more. Those starts moved HSE06's vertical levels by 0.4 eV, and formation energies in both HSE06 and r²SCAN by 0.2, apart from two sites in Si₃N₄. Where we compared them, HSE06's gaps of such cells lay from about 1.5 eV under measured ones (SiO₂ and AlN) to about 1 over (Nb₂O₅), so whether a level near an edge is in a real film's gap isn't settled.", "check_against_measurements": "In HSE06, eleven vertical levels in amorphous oxides were 0.9 eV from measured absorption, photoemission and detrapping energies (root mean square), which misses our bar of 0.6, though an absorption also has the attraction that these leave out. The error in a change was 1.2 eV, against 2.1 for predicting none. HSE06's thermodynamic levels in two silicate glasses failed against redox potentials in melts: under 80% of pairs were in order, and changes were worse than predicting none. A melt compensates each charge and these cells don't, and the errors follow the defect's charge, by about 1 eV for each unit.", "definitions": "A level is the Fermi level at which two relaxed charges are equal in energy, whatever barrier lies between them. A vertical level keeps the atoms of its first charge, and has no attraction between electron and hole. Each method's edges are its own highest filled and lowest empty levels of the same cell with nothing added. They can be tail states, and they and the film's own traps can lie on the miscoordinated atoms that a fast quench leaves. U is the level at which a charge gains an electron less that at which it loses one. It is given only at sites where every carrier is on or beside the defect, so its mean needn't be the difference of the mean levels. A carrier counts as spread if under about half of it lies in a sphere of 15 atoms' volume. So small a cell can't hold a shallow, hydrogen-like state. A state with no unpaired electron is spin-restricted. Each method has its own state of each charge, which is the lowest that it found, except that one with a spread carrier has to be 0.7 eV lower to count, and one with a carrier trapped elsewhere 0.5 eV. Charges that weren't tried can be lower, as the film itself can trap further carriers. A bond is any contact within 0.45 Å of the covalent radii's sum that no third atom bridges at over 80°. Formation energies have the Fermi level at the method's own valence edge, and exchange atoms with graphite and O₂ molecules. They leave out what the glass itself gained, where undoing the defect shows a gain. An atom's spin or share is that in its Voronoi cell.", "charges_tried": ["+2", "+1", "0", "−1", "−2"], "site": "6 of 6", "place_angstrom": [8.67, 10.98, 3.39], "bonds_of_the_O_that_was_there_in_r2scan": "Hf at 2.07, Hf at 2.25, Hf at 2.26, Hf at 2.28 Å", "the_host_cells_atoms_by_number_of_bonds_in_r2scan": {"Hf": {"5": 1, "6": 12, "7": 19, "8": 4}, "O": {"2": 3, "3": 42, "4": 25, "5": 2}}, "structure_before_relaxing_made_from_the_r2scan_host": {"lattice_angstrom": [[11.318, 0.218, -0.187], [0.216, 10.967, -0.018], [-0.187, -0.018, 10.689]], "positions_angstrom": {"Hf1": [10.1, 7.27, 6.88], "Hf2": [10.08, 7.34, -0.16], "Hf3": [4.22, 4.71, 1.27], "Hf4": [3.18, 8.56, 7.41], "Hf5": [4.3, 5.72, 5.97], "Hf6": [0.74, 1.91, 9.26], "Hf7": [3.31, 7.65, 10.53], "Hf8": [9.92, 6.94, 3.65], "Hf9": [4.31, 1.42, 3.61], "Hf10": [8.03, 4.73, 6.18], "Hf11": [7.99, 10.23, 10.1], "Hf12": [1.18, 5.61, 9.34], "Hf13": [7.8, 1.91, 4.42], "Hf14": [5.63, 3.45, 8.88], "Hf15": [8.94, 9.8, 5.06], "Hf16": [10.22, 3.78, 3.94], "Hf17": [-0.33, 9.79, 8.67], "Hf18": [8.78, 4.35, 9.51], "Hf19": [6.71, 10.39, 2.45], "Hf20": [6.57, 7.14, 8.35], "Hf21": [2.04, 3.28, 3.38], "Hf22": [1.45, 6.5, 2.17], "Hf23": [1.15, 5.49, 5.66], "Hf24": [7.9, 4.55, 2.11], "Hf25": [3.75, 8.6, 3.21], "Hf26": [6.62, 7.55, 4.53], "Hf27": [10.22, 2.08, 1.03], "Hf28": [1.9, 0.21, 1.03], "Hf29": [3.78, 1.9, 6.77], "Hf30": [4.54, -0.04, 9.56], "Hf31": [0.54, 1.5, 5.99], "Hf32": [6.94, 7.34, 1.05], "Hf33": [6.18, 10.42, 6.59], "Hf34": [1.08, 9.06, 5.13], "Hf35": [10.05, 9.96, 1.89], "Hf36": [8.76, 1.84, 7.6], "O37": [9.69, 5.17, 2.56], "O38": [3.11, 9.21, 5.15], "O39": [9.78, 5.43, 5.28], "O40": [1.72, 8.12, 3.36], "O41": [7.88, 0.41, 6.14], "O42": [3.01, 9.28, 1.21], "O43": [3.91, 9.16, 9.28], "O44": [-0.02, 0.03, 1.91], "O45": [1.46, 3.71, 9.03], "O46": [4.67, 6.93, 7.61], "O47": [5.22, 1.12, 5.49], "O48": [6.82, 5.11, 8.75], "O49": [8.09, 9.11, 1.48], "O50": [5.84, 8.35, 2.53], "O51": [0.67, 3.43, 5.29], "O52": [7.43, 2.56, 8.99], "O53": [6.85, 9.63, 4.55], "O54": [2.89, 4.73, 4.82], "O55": [10.83, 1.2, 7.48], "O56": [6.56, 8.44, 6.69], "O57": [8.64, 3.49, 0.59], "O58": [6.64, 10.46, 8.54], "O59": [4.18, 3.32, 2.84], "O60": [8.41, 6.46, 7.53], "O61": [6.31, 1.42, 3.07], "O62": [10.65, 7.96, 8.67], "O63": [4.65, 7.15, 4.48], "O64": [10.56, 7.67, 1.81], "O65": [8.84, 0.55, 0.82], "O66": [4.28, 10.51, 7.26], "O67": [7.81, 4.04, 4.18], "O68": [8.43, 6.07, 0.42], "O69": [6.09, 5.48, 1.71], "O70": [6.28, 10.68, 0.41], "O71": [13.85, 1.58, 2.38], "O72": [8.97, 2.56, 2.78], "O73": [8.68, 7.77, 5.19], "O74": [9.27, 3.87, 7.57], "O75": [4.69, 10.48, 3.01], "O76": [0.48, 5.53, 3.71], "O77": [0.31, 5.68, 7.47], "O78": [3.1, 5.57, 10.33], "O79": [-0.68, 5.29, -0.74], "O80": [1.95, 1.55, 7.47], "O81": [4.43, 3.86, 7.11], "O82": [10.03, 2.55, 9.59], "O83": [2.17, 4.61, 1.87], "O84": [4.95, 3.51, 10.67], "O85": [4.87, 1.65, 8.45], "O86": [10.4, 9.15, 3.78], "O87": [9.76, 2.22, 5.3], "O88": [2.78, 1.97, 4.98], "O89": [3.51, 6.84, 1.9], "O90": [2.57, 6.8, 6.28], "O91": [0.65, 10.94, 4.84], "O92": [10.21, 9.42, -0.15], "O93": [1.0, 6.91, 0.3], "O94": [5.38, 7.29, 10.3], "O95": [8.98, 0.03, 8.69], "O96": [7.32, 2.83, 6.29], "O97": [11.37, 7.46, 5.24], "O98": [12.01, 2.19, 11.05], "O99": [2.2, 7.41, 8.86], "O100": [10.13, 9.39, 6.61], "O101": [0.15, 2.76, 2.81], "O102": [7.8, 8.15, 9.74], "O103": [3.03, 0.9, 10.38], "O104": [7.86, 6.76, 3.06], "O105": [1.33, 9.34, 7.2], "O106": [0.72, -0.22, 9.83], "O107": [6.39, 5.84, 5.77], "C108": [8.67, 10.98, 3.39]}}, "gap_in_hse06_ev": 5.61, "gap_in_r2scan_ev": 4.49, "levels": [{"charges": "+2/+1", "above_valence_edge_in_hse06_ev": 2.49, "below_conduction_edge_in_hse06_ev": 3.13, "above_valence_edge_in_r2scan_ev": 1.69}, {"charges": "+1/0", "above_valence_edge_in_hse06_ev": 3.02, "below_conduction_edge_in_hse06_ev": 2.6, "above_valence_edge_in_r2scan_ev": 2.28}, {"charges": "0/−1", "above_valence_edge_in_hse06_ev": 4.14, "below_conduction_edge_in_hse06_ev": 1.47, "above_valence_edge_in_r2scan_ev": 3.19}, {"charges": "−1/−2", "above_valence_edge_in_hse06_ev": 3.24, "below_conduction_edge_in_hse06_ev": 2.37, "above_valence_edge_in_r2scan_ev": 2.52}, {"charges": "0/−2", "above_valence_edge_in_hse06_ev": 3.69, "below_conduction_edge_in_hse06_ev": 1.92, "above_valence_edge_in_r2scan_ev": 2.86}], "vertical_levels": [{"from_charge": "+2", "to_charge": "+1", "above_valence_edge_in_hse06_ev": 3.7, "below_conduction_edge_in_hse06_ev": 1.91}, {"from_charge": "+1", "to_charge": "+2", "above_valence_edge_in_hse06_ev": 1.27, "below_conduction_edge_in_hse06_ev": 4.34}, {"from_charge": "+1", "to_charge": "0", "above_valence_edge_in_hse06_ev": 3.99, "below_conduction_edge_in_hse06_ev": 1.62}, {"from_charge": "0", "to_charge": "+1", "above_valence_edge_in_hse06_ev": 2.0, "below_conduction_edge_in_hse06_ev": 3.61}, {"from_charge": "−1", "to_charge": "0", "above_valence_edge_in_hse06_ev": 1.31, "below_conduction_edge_in_hse06_ev": 4.3}, {"from_charge": "−1", "to_charge": "−2", "above_valence_edge_in_hse06_ev": 4.29, "below_conduction_edge_in_hse06_ev": 1.33}, {"from_charge": "−2", "to_charge": "−1", "above_valence_edge_in_hse06_ev": 2.17, "below_conduction_edge_in_hse06_ev": 3.44}], "u_by_charge_in_hse06_ev": {"+1": 0.53, "0": 1.13, "−1": -0.91}, "states_in_hse06": [{"charge": "+2", "unpaired_electrons": 0, "carriers": "on or beside the defect", "lowest_of_the_charges_tried_at_fermi_levels": "below 2.49 eV", "formation_energy_in_r2scan_ev": 3.21, "correction_included_in_hse06_ev": 0.36, "bonds_of_the_added_C": "O at 1.25, Hf at 2.30, Hf at 2.39, Hf at 2.50 Å", "new_bonds_between_anions": ["O72–C108 at 1.25 Å"], "other_minima": [{"uncorrected_energy_over_this_in_hse06_ev": 0.21, "unpaired_electrons": 0}, {"uncorrected_energy_over_this_in_hse06_ev": 0.26, "unpaired_electrons": 2}], "unpaired_electrons_tried_in_either_method": [0, 2], "starts": {"HSE06": 3, "r²SCAN": 12}, "largest_force_ev_per_angstrom": 0.021, "relaxed_positions_of_atoms_that_moved_over_0.15_angstrom": {"Hf6": [0.92, 1.87, 9.33], "Hf10": [8.03, 4.81, 6.46], "Hf13": [7.48, 1.88, 4.84], "Hf15": [9.04, 9.91, 5.09], "Hf16": [10.12, 3.73, 4.11], "Hf18": [8.82, 4.22, 9.79], "Hf19": [6.56, 10.34, 2.36], "Hf24": [7.8, 4.67, 2.21], "Hf27": [10.36, 1.97, 1.06], "Hf36": [8.84, 1.9, 7.78], "O37": [9.64, 5.11, 2.72], "O41": [7.86, 0.42, 6.36], "O47": [5.42, 1.25, 5.45], "O48": [6.85, 5.14, 8.57], "O52": [7.5, 2.6, 9.21], "O53": [7.05, 9.75, 4.45], "O55": [10.88, 1.23, 7.64], "O57": [8.76, 3.38, 1.0], "O58": [6.6, 10.25, 8.57], "O60": [8.37, 6.63, 7.5], "O61": [6.43, 1.29, 3.1], "O67": [7.88, 3.79, 4.1], "O72": [9.23, 1.69, 3.07], "O74": [9.28, 3.95, 7.8], "O85": [5.02, 1.61, 8.38], "O87": [9.64, 2.33, 5.6], "O91": [0.41, 10.95, 4.97], "O96": [7.23, 2.94, 6.6], "O101": [0.03, 2.73, 2.91], "O103": [2.94, 0.93, 10.23], "C108": [9.13, 11.52, 3.45]}}, {"charge": "+1", "unpaired_electrons": 1, "carriers": "on or beside the defect", "lowest_of_the_charges_tried_at_fermi_levels": "above 2.49 eV and below 3.02 eV", "formation_energy_in_r2scan_ev": 4.9, "correction_included_in_hse06_ev": 0.09, "bonds_of_the_added_C": "O at 1.33, Hf at 2.18, Hf at 2.29, Hf at 2.46, Hf at 2.79 Å", "new_bonds_between_anions": ["O72–C108 at 1.33 Å"], "atoms_with_most_spin": [{"atom": "C108", "spin": 0.55}, {"atom": "O72", "spin": 0.15, "from_the_added_atom_angstrom": 1.3, "bonds": "C at 1.33, Hf at 2.28, Hf at 2.39, Hf at 2.40 Å"}], "unpaired_electrons_tried_in_either_method": [1, 3], "starts": {"HSE06": 1, "r²SCAN": 11}, "largest_force_ev_per_angstrom": 0.027, "relaxed_positions_of_atoms_that_moved_over_0.15_angstrom": {"Hf6": [0.88, 1.87, 9.33], "Hf10": [8.06, 4.77, 6.36], "Hf13": [7.5, 1.85, 4.74], "Hf15": [9.04, 9.94, 5.04], "Hf16": [10.11, 3.66, 4.08], "Hf18": [8.79, 4.24, 9.75], "Hf24": [7.81, 4.68, 2.21], "Hf36": [8.84, 1.89, 7.74], "O37": [9.66, 5.09, 2.71], "O41": [7.86, 0.42, 6.33], "O47": [5.4, 1.23, 5.45], "O52": [7.49, 2.59, 9.18], "O53": [7.0, 9.72, 4.51], "O55": [10.89, 1.22, 7.62], "O57": [8.73, 3.41, 0.96], "O58": [6.61, 10.29, 8.58], "O67": [7.88, 3.84, 4.14], "O72": [9.07, 1.73, 3.09], "O74": [9.27, 3.95, 7.78], "O87": [9.68, 2.3, 5.6], "O96": [7.26, 2.92, 6.55], "C108": [9.04, 11.44, 3.45]}}, {"charge": "0", "unpaired_electrons": 0, "carriers": "on or beside the defect", "lowest_of_the_charges_tried_at_fermi_levels": "above 3.02 eV and below 3.69 eV", "formation_energy_in_r2scan_ev": 7.18, "bonds_of_the_added_C": "O at 1.42, Hf at 2.09, Hf at 2.24, Hf at 2.41, Hf at 2.62 Å", "new_bonds_between_anions": ["O72–C108 at 1.42 Å"], "unpaired_electrons_tried_in_either_method": [0, 2], "starts": {"HSE06": 1, "r²SCAN": 15}, "largest_force_ev_per_angstrom": 0.043, "relaxed_positions_of_atoms_that_moved_over_0.15_angstrom": {"Hf13": [7.5, 1.83, 4.67], "Hf15": [9.03, 9.98, 5.0], "Hf16": [10.1, 3.58, 4.04], "Hf18": [8.78, 4.26, 9.72], "Hf24": [7.81, 4.68, 2.19], "O37": [9.68, 5.07, 2.7], "O41": [7.85, 0.42, 6.31], "O47": [5.39, 1.21, 5.43], "O52": [7.48, 2.58, 9.15], "O57": [8.72, 3.42, 0.91], "O58": [6.62, 10.3, 8.57], "O67": [7.87, 3.85, 4.13], "O72": [9.03, 1.77, 3.08], "O74": [9.26, 3.94, 7.75], "O87": [9.7, 2.29, 5.61], "O96": [7.27, 2.91, 6.51], "C108": [8.98, 11.4, 3.45]}}, {"charge": "−1", "unpaired_electrons": 1, "carriers": "on or beside the defect", "formation_energy_in_r2scan_ev": 10.37, "correction_included_in_hse06_ev": 0.08, "bonds_of_the_added_C": "Hf at 2.10, Hf at 2.25, Hf at 2.26, Hf at 2.26 Å", "atoms_with_most_spin": [{"atom": "C108", "spin": 0.69}], "unpaired_electrons_tried_in_either_method": [1], "starts": {"HSE06": 1, "r²SCAN": 13}, "largest_force_ev_per_angstrom": 0.035}, {"charge": "−2", "unpaired_electrons": 0, "lowest_of_the_charges_tried_at_fermi_levels": "above 3.69 eV", "formation_energy_in_r2scan_ev": 12.9, "correction_included_in_hse06_ev": 0.35, "bonds_of_the_added_C": "Hf at 2.06, Hf at 2.15, Hf at 2.16, Hf at 2.16 Å", "unpaired_electrons_tried_in_either_method": [0], "starts": {"HSE06": 1, "r²SCAN": 7}, "largest_force_ev_per_angstrom": 0.022, "relaxed_positions_of_atoms_that_moved_over_0.15_angstrom": {"O65": [8.89, 0.6, 0.67]}}]}